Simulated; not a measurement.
{"formula": "LuOAt", "space_group": "P4/nmm", "property": "relaxed structure and formation energy", "method": {"name": "r²SCAN+rVV10", "program": "our DFT code", "known_error": "On layered crystals in our tests, it missed measured formation enthalpies by 0.08 eV per atom and volumes by 1.9% on average."}, "notes": ["A learned potential took the relaxation's first steps, and DFT finished it. No distortion of lower symmetry was looked for, except any that an order of spins or orbitals brings, so the crystal may be unstable against one.", "The values with spin–orbit coupling rest on a further run, with no atom moved. All the others leave it out. In our tests on six compounds, our DFT code and VASP differed by 0.01 eV per atom on average in the coupling's effect on the formation energy.", "The hull is built from a list of measured and predicted phases of these elements, in the same method. Most of those were relaxed by a learned potential and then loosely by DFT, which in a few left the potential's cell as it was.", "Nearly all the compounds of At from which the hull is built are copies of like elements' compounds, so a missing competing phase is likelier than usual.", "Spin–orbit coupling, left out unless a result names it, is strong in At. In our r²SCAN tests it raised four astatides' formation energies by 0.2 eV per At atom, lowered KAtF₄'s by as much, and narrowed the astatides' gaps by up to 0.9 eV.", "Astatine has no stable isotope, so this crystal is radioactive.", "The gap in r²SCAN+rVV10 is typically 20 to 30% too narrow, by our tests.", "With spin–orbit coupling a gap in r²SCAN+rVV10 is usually too narrow, so it needn't be nearer the real one than the gap without."], "structure": {"origin_choice": 2, "cell": {"a": 3.887, "c": 9.427}, "sites": [["Lu", "2c", 0.25, 0.25, 0.1103], ["O", "2a", 0.75, 0.25, 0], ["At", "2c", 0.25, 0.25, 0.6788]], "relaxed_in": "r²SCAN+rVV10", "before_relaxation": {"source": "a guess, made by putting other elements into another crystal's structure, with its cell estimated from like compounds, by learned potentials and a fit to DFT's volumes", "space_group": "P4/nmm", "origin_choice": 2, "cell": {"a": 3.927, "c": 9.631}, "sites": [["Lu", "2c", 0.25, 0.25, 0.1079], ["O", "2a", 0.75, 0.25, 0], ["At", "2c", 0.25, 0.25, 0.6755]]}}, "values": {"formation_energy_eV_per_atom": -2.812, "energy_above_hull_meV_per_atom": 0, "band_gap_eV": 2.89, "gap_is_direct": false, "least_direct_gap_eV": 3.31, "density_g_per_cm3": 9.35, "volume_Å3_per_atom": 23.73, "magnetic_order": "none", "formation_energy_with_spin_orbit_eV_per_atom": -2.736, "band_gap_with_spin_orbit_eV": 2.26, "least_direct_gap_with_spin_orbit_eV": 2.41, "dimensions_of_bonding": 2, "is_polar": false, "nearest_neighbours_Å": {"Lu–O": 2.2, "Lu–At": 3.39}, "neighbours": {"Lu": "4 O at 2.20 Å and 4 At at 3.39 Å [LuO₄At₄ square antiprism; 1 more At at 4.07 Å]", "O": "4 Lu at 2.20 Å", "At": "4 Lu at 3.39 Å"}, "shortest_distances_of_other_pairs_Å": {"Lu–Lu": 3.45}, "lowest_mixture_of_other_formulas": [{"formula": "Lu2O3", "space_group": "Ia-3", "share_of_atoms": 0.556, "formation_energy_eV_per_atom": -3.917, "structure_is_from": "the Materials Project"}, {"formula": "LuAt3", "space_group": "R-3", "share_of_atoms": 0.444, "formation_energy_eV_per_atom": -1.244, "structure_is_by_analogy": true}], "energy_above_that_mixture_meV_per_atom": -83}, "notes_on_the_results": {"notes": ["Through its 4 O, Lu shares edges with 4 Lu, and corners with 4 Lu (Lu–O–Lu 124°). That count leaves out At.", "The strongest bonds, judged by their lengths, form layers, and the shortest contact between those is At–At at 4.35 Å.", "The formation energy is relative to hcp Lu (ferromagnetic in r²SCAN+rVV10, unlike the real metal; the moments lower that metal by about 25 meV per Lu atom), O₂ molecules and solid At₂ (a calculated form, as the solid has never been made).", "Another structure of this formula, one built by analogy with a form of ScOI, in space group C2/m, lies 3 meV per atom below the crystal, which counts as a tie, and its volume is about 8% larger.", "The relaxed crystal is itself among the listed phases, one built by analogy with a form of LuOI.", "No moments survive from a start with parallel spins.", "The band gap is indirect, from a point near k = (0.41, 0, 0) to M. The least direct gap lies at a point near k = (0, 0, 0.11). Here k is in the reciprocal axes of the conventional cell."]}, "run_times": {"relaxation_and_ground_state": ["The learned potential PET-MAD, first guess at the structure, which DFT may not use (6 atoms): 14 s on 4 vCPUs (AMD EPYC).", "Our DFT code, r²SCAN+rVV10 single point, 2 runs (6 atoms): 14 s (75 k-points) and 29 s (64 k-points, spin-polarised) on 4 vCPUs (Intel Xeon).", "Our DFT code, r²SCAN+rVV10 relaxation, 2 runs (6 atoms): 53 s (256 k-points, 3 steps) and 3.8 min (64 k-points, 20 steps) on 4 vCPUs (Intel Xeon).", "Our DFT code, r²SCAN+rVV10 single point with band energies, 4 runs (6 atoms, 72 k-points): from 17 s (bands at 12 k-points) to 29 s (bands at 63 k-points) on 4 vCPUs (Intel Xeon), summing to 90 s.", "Our DFT code, r²SCAN+rVV10+SOC single point with band energies (6 atoms, 75 k-points, bands at 14 k-points): 88 s on 4 vCPUs (Intel Xeon).", "Our DFT code, r²SCAN+rVV10+SOC single point with band energies (6 atoms, 75 k-points, with a search for the band edges over many further k-points): 2.4 min on 16 vCPUs (Intel Xeon).", "Together these used 73 vCPU-minutes."]}}